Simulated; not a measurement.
{"formula": "Ca3VN3", "space_group": "Cmcm", "property": "surface energy and band edges", "of": {"face": "(0 0 1)", "termination": "Ca3VN3, with Ca3VN3 at 2.53 Å beneath it as cut"}, "method": {"name": "r²SCAN on a slab, with HSE06 for the band edges that are marked so", "program": "dft", "known_error": "In our tests on ten faces, ionisation energies were on average 0.4 eV off in HSE06 and 0.8 in r²SCAN, and up to 1.1 and 1.7 too low (MgO), and seven faces' affinities 0.3 and 0.4 eV off on average, and up to 0.9 and 1.2; the surface energy is untested."}, "notes": ["The band edges are the crystal's own, and leave out the face's states in the gap.", "The cut breaks 13.7 Ca–N (2.53 Å) bonds per nm², for the two new faces together.", "The slab is bare and stoichiometric. A learned potential (PET-OMat) chose its cut and starting positions, from which r²SCAN relaxed it, with its middle held. A reconstruction may have been missed."], "structure": {"cell": {"a": 8.49, "b": 10.329, "c": 5.053}, "sites": [["Ca", "4c", 0, 0.1083, 0.25], ["Ca", "8g", 0.2138, 0.3848, 0.25], ["V", "4c", 0, 0.6973, 0.25], ["N", "4c", 0, 0.8728, 0.25], ["N", "8g", 0.1928, 0.6241, 0.25]], "relaxed_in": "r²SCAN", "starting_structure": "a measured one from the Crystallography Open Database", "slab": {"atoms": 56, "thickness_A": 20.2, "surface_cell": {"a": 6.69, "b": 6.69, "gamma": 101.2}}}, "values": {"surface_energy_J_per_m2": 0.96, "ionisation_energy_eV": 3.37, "electron_affinity_eV": 2.31, "ionisation_energy_hse06_eV": 3.75, "electron_affinity_hse06_eV": 1.87, "gap_at_face_eV": 0.67, "filled_surface_states_above_valence_top_eV": 0.39, "tensile_surface_stress_averaged_over_directions_N_per_m": 1.5, "outer_atoms_move_out_from_slab_middle_A": {"Ca": -0.06, "V": 0.02, "N": -0.1}}, "ground_state": {"method": "r²SCAN", "program": "dft", "energy_above_hull_meV_per_atom": 0, "magnetic_order": "none"}, "notes_on_the_results": {"notes": ["The remaining notes are on the crystal's structure and ground state.", "At its size, the gap in r²SCAN is typically 20 to 40% too narrow, by our tests, and can be under half the real one."]}, "run_times": {"this_property": ["The learned potential PET-OMat, first guess at the structure, which DFT may not use (14 atoms): 14 s on 4 vCPUs (Intel Xeon).", "The learned potential PET-OMat, screening and relaxations of candidate slabs, 3 runs (at most 128 atoms): from 37 s (1 face) to 5.0 min (12 faces) on 16 vCPUs, summing to 8.1 min.", "r²SCAN relaxation in a fixed cell, 3 runs (cell with vacuum): from 28 s (28 atoms, 8 k-points, 6 steps) to 1.8 min (42 atoms, 8 k-points, 4 steps) on 4 vCPUs, summing to 2.9 min.", "r²SCAN single point, 7 runs: from 8 s (14 atoms, 60 k-points) to 83 s (42 atoms, 12 k-points, cell with vacuum) on 4 vCPUs, summing to 4.4 min.", "r²SCAN single point with band energies, 3 runs (cell with vacuum): from 33 s (42 atoms, 12 k-points, bands at 22 k-points) to 2.6 min (84 atoms, 15 k-points, bands at 17 k-points) on 16 vCPUs (AMD EPYC), summing to 4.0 min.", "HSE06 single point with band energies (14 atoms, 64 k-points, bands at 2 k-points): 21 s on 16 vCPUs (AMD EPYC).", "r²SCAN single point with band energies, 2 runs (14 atoms, bands at 1 k-point): 5 s (36 k-points) and 7 s (64 k-points) on 4 vCPUs (AMD EPYC 9R45).", "HSE06 single point (28 atoms, 6 k-points, cell with vacuum): 3.3 min on 16 vCPUs (AMD EPYC).", "r²SCAN relaxation in a fixed cell, 3 runs (cell with vacuum): from 25 s (56 atoms, 16 k-points, 5 steps) to 2.2 min (84 atoms, 12 k-points, 6 steps) on 16 vCPUs (AMD EPYC), summing to 3.5 min.", "r²SCAN single point, 5 runs (cell with vacuum): from 10 s (42 atoms, 9 k-points) to 94 s (84 atoms, 15 k-points) on 16 vCPUs (AMD EPYC), summing to 3.2 min.", "HSE06 single point, 2 runs (cell with vacuum): 48 s (42 atoms, 9 k-points) and 2.2 min (56 atoms, 6 k-points) on 16 vCPUs (AMD EPYC).", "Together these used 7.3 vCPU-hours.", "These runs were for 3 cuts of its faces together."]}}